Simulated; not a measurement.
{"formula": "Zr5Ru4Zn", "space_group": "P4/mmm", "property": "plasma frequency and Fermi velocity", "method": {"name": "r²SCAN", "program": "The DFT code and BoltzTraP2 26.3.1", "known_error": "In our tests on 28 metals, its plasma frequencies missed the measured ones by 13% in the median and were mostly too high, most of all in the magnets Fe and FeSn, at 1.7 and 2.6 times the measured."}, "notes": ["BoltzTraP2 interpolated the bands from 1890 irreducible k-points. The sums over the Fermi surface are at 300 K, without spin–orbit coupling. The plasma frequency is Drude's, unscreened. All electrons are taken to have one mean free path λ, which isn't calculated. Correlations that make electrons heavier are left out."], "values": {"plasma_frequency_eV": 2.69, "rms_fermi_velocity_1e5_m_per_s": 5.23, "resistivity_times_mean_free_path_1e-16_ohm_m2": 39.1, "lowest_plasma_frequency_eV": 1.8, "highest_plasma_frequency_eV": 3.04, "resistivity_times_mean_free_path_along_best_axis_1e-16_ohm_m2": 32.2, "resistivity_times_mean_free_path_along_worst_axis_1e-16_ohm_m2": 68.4}, "structure": {"cell": {"a": 3.267, "c": 16.408}, "sites": [["Zr", "1a", 0, 0, 0], ["Zr", "2g", 0, 0, 0.1985], ["Zr", "2g", 0, 0, 0.3963], ["Ru", "2h", 0.5, 0.5, 0.0991], ["Ru", "2h", 0.5, 0.5, 0.2977], ["Zn", "1d", 0.5, 0.5, 0.5]], "relaxed_in": "r²SCAN", "starting_structure": "a calculated one from the Alexandria database"}, "ground_state": {"method": "r²SCAN", "program": "dft", "energy_above_hull_meV_per_atom": 7, "magnetic_order": "none"}, "notes_on_the_results": {"notes": ["The plasma frequency is 3.04 eV in the ab plane and 1.80 along c, with a root mean square of 2.69. On their own k-mesh, these sums have 0.18 states per eV and atom at the Fermi level.", "The resistivity times λ is 32.2 × 10⁻¹⁶ Ω m² in the ab plane and 68.4 along c, with a harmonic mean of 39.1."]}, "run_times": {"this_property": ["r²SCAN single point with band energies (10 atoms, 288 k-points, bands at 56 k-points): 16 s on 4 vCPUs (AMD EPYC).", "r²SCAN single point with band energies, 9 runs (10 atoms, 288 k-points): from 10 s (bands at 128 k-points) to 26 s (bands at 945 k-points) on 16 vCPUs (AMD EPYC), summing to 2.8 min.", "BoltzTraP2, band interpolation and Boltzmann transport, 5 runs (10 atoms): from 4 s (10 bands, 128 irreducible k-points) to 24 s (9 bands, 1,890 irreducible k-points) on 4 vCPUs (AMD EPYC), summing to 43 s.", "Together these used 48 vCPU-minutes."]}}